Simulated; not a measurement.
{"formula": "AgMg2InS4", "space_group": "I-42m", "property": "point defect", "of": {"defect": "Mg vacancy"}, "method": {"name": "r²SCAN supercell at one k-point, searched from several starting structures in PBEsol, corrected for its size, and set against HSE06's band edges", "program": "VASP 6.6.1, with our DFT code for the band edges and the permittivity, and pydefect 0.10.1 for the correction", "known_error": "This sort of defect wasn't checked systematically, but donors' levels deeper than 0.1 eV were 0.4 eV from measured ones on average, and anion vacancies' 0.6 eV, and localised holes were up to 0.8 eV too deep; formation energies were 0.5 eV off for Schottky and Frenkel pairs, nearly all in halides, and a like calculation of neutral oxygen vacancies was 0.8 eV off."}, "notes": ["Charges from +4 to −2 were calculated, in a supercell of 48 atoms whose images lie 10.8 Å apart. There, at one mean-value k-point, away from Γ, VASP relaxed 33 defect structures with PBEsol, and then, with r²SCAN, the best at each charge that the defect held. A relaxation stops, often at its first step in the second functional, once it is predicted to gain under 4 meV more in the first or 8 meV in the second, and that gain is counted. One that runs out of steps may have up to 50 meV left. The size correction (after Kumagai and Oba) uses a static permittivity of 7.4 to 7.6 by axis.", "The remaining notes are on the crystal's structure and ground state.", "r²SCAN puts Cu's and Ag's filled d levels too high, so such a compound's gap is typically 0.6 to 1.1 eV too narrow, and can close."], "caution": "Some of these results are doubtful; see the notes after them.", "structure": {"cell": {"a": 5.797, "c": 11.238}, "sites": [["Ag", "2a", 0, 0, 0], ["Mg", "4d", 0, 0.5, 0.25], ["In", "2b", 0, 0, 0.5], ["S", "8i", 0.2429, 0.2429, 0.3698]], "relaxed_in": "r²SCAN", "starting_structure": "a calculated one from the Alexandria database"}, "values": {"host_band_gap_eV": 2.82, "stable_charges": [2, 0, -1, -2], "further_charges_may_be_stable": true, "transition_levels": [{"charges": "+2/0", "above_valence_band_eV": null, "below_conduction_band_eV": null}, {"charges": "0/-1", "above_valence_band_eV": null, "below_conduction_band_eV": null}, {"charges": "-1/-2", "above_valence_band_eV": 1.58, "below_conduction_band_eV": 1.24, "kind": "hole localised at the defect"}], "formation_energy_with_fermi_level_at_valence_band_top_eV": {"+4": 2.37, "+3": 1.72, "+2": 1.55, "0": null, "-1": 3.29, "-2": 4.88}, "formation_energy_with_fermi_level_in_mid_gap_eV": 1.89, "growth_for_these_energies": {"favours_the_defect": "most", "chemical_potentials_from_elements_at_0_K_eV": {"Mg": -3.35}, "in_equilibrium_with": ["the phases into which the crystal would decompose, in its place", "elemental S", "solid MgS from the Materials Project"]}, "opposite_growth": {"chemical_potentials_from_elements_at_0_K_eV": {"Mg": -2.71}, "in_equilibrium_with": ["the phases into which the crystal would decompose, in its place", "elemental Ag", "solid AgInS₂ from the Materials Project", "solid MgIn₂S₄ from the Materials Project"], "adds_to_formation_energy_eV": 0.64}, "unpaired_electrons": {"+2": 0, "0": 2, "-1": 1, "-2": 0}, "capture_of_a_carrier": {"charge_before": -1, "captures": "electron", "zero_phonon_line_eV": 1.23, "relaxation_energy_eV": 0.34, "mean_phonon_energy_meV": 33, "huang_rhys_factor": 10.4, "classical_barrier_to_nonradiative_capture_eV": 0.58, "emission_peak_if_radiative_eV": 0.89, "emission_width_at_300_K_eV": 0.33}}, "ground_state": {"method": "r²SCAN", "program": "our DFT code", "energy_above_hull_meV_per_atom": 15, "magnetic_order": "none"}, "notes_on_the_results": {"notes": ["Aligned by the mean electrostatic potential, HSE06's valence-band top lies 0.49 eV below r²SCAN's, and its conduction-band bottom 0.12 eV above r²SCAN's, whose gap is 2.21 eV with the supercell's settings. Unless it is said below, a deep level stays put while those edges move, so its depth changes by that edge's shift.", "The level (0/−1) isn't settled, since if the localised hole comes out too deep, it comes out too near the valence band. The crossing (0/−2) doesn't depend on that, and lies 1.19 eV above the valence-band top. At the level (−1/−2) the hole is localised on and around one S (one with 1 Ag, 1 In and 1 Mg neighbours). Its energy is taken from the orbital that it empties, in the distorted cell with that orbital filled, since r²SCAN would spread it out, and moves with the valence-band top from r²SCAN to HSE06. It isn't clear whether one of its orbitals shifts with a band edge from r²SCAN to HSE06, which leaves its donor level unsettled.", "At a charge of −2, its 4 nearest S (at first 2.45 Å away) move about 0.05 Å inwards. At a charge of 0, with two unpaired electrons and 73% of the atoms' spin on four S and four Ag, its 4 nearest S (at first 2.45 Å away) move about 0.05 Å inwards. At a charge of +2, one S atom nearby moves 3.2 Å, into the empty site, and then has 2 S at 2.12 to 2.18 Å. At a charge of −1 the defect has the localised hole. 41% of its orbital is on one S, with 30% on one Ag and 12% on another S nearby. The first S's bond to Mg, of 2.39 Å, lengthens by 0.08 Å, its bond to In, of 2.39 Å, lengthens by 0.09 Å, and its bond to Ag, of 2.50 Å, shortens by 0.05 Å. The S moves 0.22 Å relative to those neighbours.", "These energies put the crystal 15 meV per atom above its competing phases of other formulas, which is within the functional's error, so it is taken as level with them, which narrows the chemical potentials' range or fixes them.", "At a charge of −1 the defect can capture an electron from the conduction-band bottom, which frees 1.23 eV. The atoms then move, by 3.1 amu^½ Å in mass-weighted distance, and give 0.34 eV to phonons, so the emission peaks at 0.89 eV. Of that relaxation, 0.12 eV is the correction for the cell's size, mostly for the ions' polarisation beyond it. The motion and its forces are only those within the cell. By the forces that set off that motion, the phonons' mean energy is 33 meV, and so the Huang–Rhys factor is 10. That makes the band 0.25 eV wide at half its height in the cold, and 0.33 eV at 300 K. The two states' parabolas cross 0.58 eV up, which is the classical barrier to capture without light. Any error in HSE06's gap passes into these energies. Stiff modes rule the phonons' mean energy, so the Huang–Rhys factor is a lower bound. In our tests in GaN, this method's emission peaks were 0.15 to 0.9 eV too low.", "At a charge of +2, +1 and 0 at least one starting structure didn't settle, or rearranged the whole cell, and is left out. At a charge of 0 or above, the vacancy's holes can bond the anions around it in many ways. So further starting structures brought those anions together, or moved one towards the empty site. The most promising new structures, if any, were also relaxed in r²SCAN, and count where it finds them clearly lower. A still lower one isn't ruled out.", "With the Fermi level at the valence-band top, In on Mg's site and a distant vacancy of In together cost 1.2 eV less, so there this vacancy may turn into such a pair. With the Fermi level at the conduction-band bottom, Ag on Mg's site and a distant vacancy of Ag together cost 0.8 eV less, so there this vacancy may turn into such a pair.", "These numbers aren't settled, and are only for information. With the Fermi level at the valence-band top, the formation energy came out at 2.20 eV at a charge of +1 and 2.50 eV at 0. Counted from the valence-band top, the runs put the level (+2/0) at 0.48 eV and the level (0/−1) at 0.79 eV.", "With the Fermi level less than 0.38 eV below the conduction-band bottom its energy is below zero, so it would form until it had pushed the Fermi level back.", "At a charge of +4 and +3, where it isn't stable, the last carriers may be the band's own, which only so small a cell holds near the defect. The size correction reaches 3.1 eV, so the energy at a charge of +4 and +3 is less sure. Each charge's spin was chosen at a k-point that splits degenerate levels, and in PBEsol unless another came close there, so a higher one may be the true one. Only the nearest neighbours are listed, so longer bonds may be left out. HSE06 often makes so wide a gap too narrow, by a few tenths of an eV or, in the widest, by over 2 eV, so levels may lie further from one edge or both than is given, and one just inside the true gap may be missed. The edges' error also passes into the formation energies of charged states, and of those with a shallow or localised carrier."]}, "run_times": {"this_property": ["Our DFT code, r²SCAN single point (8 atoms, 75 k-points): 7 s on 4 vCPUs (AMD EPYC).", "Our DFT code, HSE06 single point (8 atoms, 75 k-points): 27 s on 16 vCPUs (AMD EPYC).", "Our DFT code, r²SCAN single point with band energies (8 atoms, 5×5×5 k-mesh, bands at 4 k-points): 8 s on 4 vCPUs (AMD EPYC).", "Our DFT code, r²SCAN DFPT Γ-point phonons, permittivity and Born charges with their ground state (8 atoms, 75 k-points, further k-points of its own for the field's response): 19 s on 16 vCPUs (AMD EPYC).", "pydefect, finite-size charge corrections, 40 runs: 2 to 5 s each on 4 vCPUs (AMD EPYC), summing to 1.7 min.", "Its runs, timed or not, include those on the perfect crystal, and any on an element, but not those behind its hull of competing phases."]}}